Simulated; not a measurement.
{"formula": "PaCoAu", "space_group": "Cmcm", "property": "relaxed structure and formation energy", "method": {"name": "r²SCAN", "program": "dft", "known_error": "On compounds of Pa to Cm in our tests, with or without rVV10, it missed over 50 measured formation enthalpies by 0.07 to 0.08 eV per atom and 147 volumes by 2.2% on average. Its competing phases and elements may have used any of our builds. Put on one zero, their energies agreed within 0.13 meV per atom in nine of ten, but about one magnetic run in fifty ended in another state."}, "notes": ["A learned potential took the relaxation's first steps, and DFT finished it. No distortion of lower symmetry was looked for, except any that an order of spins or orbitals brings, so the crystal may be unstable against one.", "The values with spin–orbit coupling rest on a further run, with no atom moved. All the others leave it out. With Pa to Cm we haven't tested the coupling's effect on the formation energy against measurement, and it can differ much between functionals and between programs.", "The hull is built from a list of measured and predicted phases of these elements, in the same method. Most of those were relaxed by a learned potential and then loosely by DFT, which in a few left the potential's cell as it was.", "In our tests the cohesive energies of 22 transition metals missed by 0.4 eV per atom on average, and a compound carries its elements' errors in proportion.", "In our tests the cohesive energies of Th to Cm missed by up to 1 eV per atom.", "The states at the Fermi level are averaged over about 0.1 eV.", "Our list of phases has no other structure of this formula, so none was compared.", "Few compounds of Pa have been made, so a missing competing phase is likelier than usual.", "r²SCAN puts the magnetic metals Cr, Fe and Co too low in energy beside many of their compounds, so one that has been made can seem unstable, most of all where that element is among its competing phases. In our tests, the formation energies of CoSb, Co₂P, Zr₂Co, HfCo₂, FeGe, FeSi and Cr₃Si lay about 0.1 to 0.2 eV per atom above measured ones, but those of Pt's alloys with Cr or Fe (CrPt₃, FePt, FePt₃ and Fe₃Pt) lay about as far below.", "Protactinium has no stable isotope, so this crystal is radioactive.", "DFT can miss strong correlation in the 5f bands of protactinium, so the real states at the Fermi level may be quite different."], "structure": {"cell": {"a": 3.515, "b": 16.831, "c": 3.683}, "sites": [["Pa", "4c", 0, 0.0952, 0.25], ["Co", "4c", 0, 0.4456, 0.25], ["Au", "4c", 0, 0.2895, 0.25]], "relaxed_in": "r²SCAN", "before_relaxation": {"source": "a calculated one from the Alexandria database", "space_group": "Cmcm", "cell": {"a": 3.551, "b": 16.965, "c": 3.697}, "sites": [["Pa", "4c", 0, 0.0956, 0.25], ["Co", "4c", 0, 0.446, 0.25], ["Au", "4c", 0, 0.2902, 0.25]]}}, "values": {"formation_energy_eV_per_atom": -0.375, "energy_above_hull_meV_per_atom": 32, "cohesive_energy_eV_per_atom": 5.22, "band_gap_eV": 0.0, "states_at_fermi_level_per_eV_per_atom": 0.72, "unenhanced_sommerfeld_coefficient_mJ_per_K2_per_mol_of_atoms": 1.69, "density_g_per_cm3": 14.84, "volume_Å3_per_atom": 18.16, "magnetic_order": "none", "formation_energy_with_spin_orbit_eV_per_atom": -0.419, "band_gap_with_spin_orbit_eV": 0.0, "states_at_fermi_level_with_spin_orbit_per_eV_per_atom": 0.76, "dimensions_of_bonding": 3, "is_polar": false, "nearest_neighbours_Å": {"Co–Co": 2.6, "Co–Au": 2.63, "Pa–Co": 2.64}, "neighbours": {"Pa": "6 Co (4 at 2.64 and 2 at 3.07 Å), 5 Au (4 at 3.20 and 1 at 3.27 Å) and 2 Pa at 3.52 Å", "Co": "2 Co at 2.60 Å, 1 Au at 2.63 Å and 6 Pa (4 at 2.64 and 2 at 3.07 Å)", "Au": "1 Co at 2.63 Å, 4 Au at 2.87 Å and 5 Pa (4 at 3.20 and 1 at 3.27 Å)"}, "lowest_mixture_of_other_formulas": [{"formula": "PaAu2", "space_group": "P6/mmm", "share_of_atoms": 0.5, "formation_energy_eV_per_atom": -0.589, "structure_is_by_analogy": true}, {"formula": "PaCo2", "space_group": "I4/mmm", "share_of_atoms": 0.5, "formation_energy_eV_per_atom": -0.225, "structure_is_by_analogy": true}], "energy_above_that_mixture_meV_per_atom": 32}, "notes_on_the_results": {"notes": ["The formation energy is relative to tetragonal Pa, ferromagnetic fcc Co (lower in r²SCAN than its usual form) and fcc Au.", "No lower state came from starting with parallel or opposed spins."]}, "run_times": {"relaxation_and_ground_state": ["The learned potential PET-OMat, first guess at the structure, which DFT may not use (6 atoms): 8 s on 4 vCPUs (Intel Xeon).", "r²SCAN single point, 9 runs (6 atoms): from 6 s (80 k-points, spin-polarised) to 16 s (432 k-points, spin-polarised, light settings) on 4 vCPUs (AMD EPYC), summing to 89 s.", "r²SCAN single point, 8 runs (12 atoms, spin-polarised, light settings): from 14 s (240 k-points) to 25 s (216 k-points) on 16 vCPUs, summing to 2.7 min.", "r²SCAN relaxation (6 atoms, 384 k-points, 6 steps): 12 s on 4 vCPUs (AMD EPYC).", "r²SCAN single point with band energies (6 atoms, 432 k-points, bands at 346 k-points): 5 s on 16 vCPUs (AMD EPYC).", "r²SCAN single point with density of states (6 atoms, 216 k-points, 1,728-point k-mesh for the density of states): 8 s on 4 vCPUs (AMD EPYC).", "r²SCAN+SOC single point with density of states (6 atoms, 216 k-points, 1,728-point k-mesh for the density of states): 15 s on 16 vCPUs (AMD EPYC).", "Together these used 57 vCPU-minutes."]}}